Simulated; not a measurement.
{"formula": "MgZn2MoN4", "space_group": "I-42m", "property": "orbital make-up of the electronic states", "method": {"name": "r²SCAN, with Löwdin's projections of the states", "program": "our DFT code", "known_error": "In our tests on 61 crystals, our DFT code and VASP agreed within 0.05 eV on a centre and 1 point on a share nine times in ten, but another choice of orbitals often changes a share by 10 to 60% of itself, and typically moves a centre by 0.1 eV, or by 0.3 for an early metal's d and 0.7 for a metal's p."}, "notes": ["Our DFT code projects the states on free atoms' orbitals, made orthogonal by Löwdin's method, and our own script averages over energy, so counts and shares are approximate.", "A shell's centre is the mean energy of the middle 80% of its filled states, over all its element's atoms, and its marks are the means around their 10% and 90% points. Its count includes its share of the bonds, so a formally empty shell has one too.", "What a shell has below the lowest energy that is counted, as in the 2s bands of N, O and F, is left out, so its count can be short.", "In our tests against measurement (in arXiv:1505.05245 and arXiv:2007.11150), r²SCAN put the d states of Zn and Cd 1.6 to 3.2 eV too high.", "Energies are from the valence-band top, and states are counted down to −12 eV, or −17 for Zn 3d. A shell may have gaps between its marks, so its centre is a mean and needn't be a level. Weight in a distant band can pull a mark far out, and the centre too.", "The shares of the highest filled and the lowest empty state are means over any states that are degenerate with them. Those within 0.3 eV can differ, since a flatter band nearby can outweigh that state.", "The rest of the states lies in shells that aren't named, such as most elements' outer s, or in no orbital, as between the atoms. Most metals' empty p shells aren't projected on, so their neighbours' counts and shares take in part of that weight.", "The remaining notes are on the crystal's structure and ground state.", "The gap in r²SCAN is typically 20 to 30% too narrow, by our tests."], "structure": {"cell": {"a": 4.69, "c": 8.945}, "sites": [["Mg", "2a", 0, 0, 0], ["Zn", "4d", 0, 0.5, 0.25], ["Mo", "2b", 0, 0, 0.5], ["N", "8i", 0.23, 0.23, 0.3803]], "relaxed_in": "r²SCAN", "starting_structure": "a calculated one from the Alexandria database"}, "values": {"filled_shells": {"Zn 3d": {"electrons_per_atom": 9.9, "centre_eV": -5.52, "lower_mark_eV": -6.0, "upper_mark_eV": -3.7}, "Mo 4d": {"electrons_per_atom": 3.8, "centre_eV": -3.74, "lower_mark_eV": -5.8, "upper_mark_eV": -2.0}, "N 2p": {"electrons_per_atom": 4.5, "centre_eV": -2.55, "lower_mark_eV": -5.6, "upper_mark_eV": -0.5}}, "shares_within_0.3_eV_of_the_valence_band_top_percent": {"N 2p": 85, "Zn 3d": 10, "Mo 4d": 1, "the rest": 4}, "shares_within_0.3_eV_of_the_conduction_band_bottom_percent": {"Mo 4d": 62, "N 2p": 15, "the rest": 23}, "shares_of_the_highest_filled_state_percent": {"N 2p": 85, "Zn 3d": 12, "the rest": 3}, "shares_of_the_lowest_empty_state_percent": {"Mo 4d": 67, "N 2p": 8, "the rest": 25}}, "ground_state": {"method": "r²SCAN", "program": "our DFT code", "energy_above_hull_meV_per_atom": 12, "magnetic_order": "none"}, "run_times": {"this_property": ["Our DFT code, r²SCAN single point with density of states (8 atoms, 6×6×6 k-mesh, 14×14×14 k-mesh for the density of states): 13 s on 16 vCPUs (AMD EPYC)."]}}